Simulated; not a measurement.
{"subject": "Diffusion of Al along the Σ9 (114)[1-10] symmetric tilt boundary of Mo (bcc)", "series": ["Solutes and the host's own atoms diffusing along the Σ9 (114)[1-10] symmetric tilt boundary of Mo (bcc), in which the moving element changes", "Diffusion of Al along grain boundaries of Mo (bcc), in which the boundary changes", "Diffusion of Al along the Σ9 (114)[1-10] symmetric tilt boundary of metals, in which the host changes"], "method": "Plane-wave PAW r²SCAN, at a cutoff of 450 eV, with no spin–orbit coupling, zero-point energy, tunnelling or entropy. The periodic cell has 144 sites and one defect, 8.9 Å from its images. Its size is fixed, as are the atoms at its second boundary, 13.6 Å away. The perfect crystal's cell has 128 sites, and meshes that are about as dense. A learned potential proposed the defect's forms and the hops between them, some of several atoms at once, within about 4.5 Å of the boundary. An optimiser of ours then relaxed on r²SCAN's forces the forms that might be lowest, and the forms and saddles of the lowest routes, aiming at 0.03 eV/Å, on 5 k-points and with a Gaussian smearing of 0.25 eV. Those runs had no spin. It passed by those of the host's hops that the potential, corrected by the case's DFT results, put about 0.3 eV or more under their route's top. Hops in which atoms pass from site to site in a ring round the cell were left out. Each relaxed hop was traced from end to end, in steps that move no atom by more than about 1 Å, so a short one may have no points but its ends and its top. No frequencies were calculated. Each energy is a single point on 24 k-points, with a search for lower electronic states, extrapolated from a smearing of 0.15 eV. There the program solves a few k-points and interpolates to the rest, and the search's trials take a coarser mesh. The other methods are such single points on r²SCAN's deciding structures, on 24 k-points, scaled to their own volume of Mo: PBEsol (300 eV, lengths × 0.9932) and RPBE (300 eV, lengths × 1.008). Lengths, charges and moments are r²SCAN's. A route is a chain of hops that carries Al on without end, at least partly along the named direction, and its migration barrier is its highest point over that defect's lowest form. A guest and its vacancy or extra atom travel together, within about half the cell's width, so routes on which they part are left out. Each activation energy counts from the lowest state in its own cell, so where the boundary binds the mover it can have a higher one than the crystal and still carry more. An activation energy adds the cost of forming that defect from the lowest state of Al in the same cell, with the host's atoms taken from or given to the perfect crystal.", "known_errors": "In random cases without a gap, a second search, twice as hard and on another potential, changed the easiest direction's value by 0.03 eV on average (2% of the mean value), and by over 0.1 eV in 4 of 32, and the other direction's by 0.02 eV on average (1% of the mean value), and by over 0.1 eV in 3 of 32. In tests, mostly of metals' grain boundaries, a new search in a cell of about twice the area changed the easiest direction's value by 0.15 eV on average (8% of the mean value), and by over 0.1 eV in 7 of 12, and the other direction's by 0.13 eV on average (6% of the mean value), and by over 0.1 eV in 3 of 11. One ordered boundary or interface at 0 K isn't a real one, which is more disordered and has many routes.", "lab_check": "This sort missed its lab check, of activation energies in metals. Differences between guests in one metal were off by 0.41 eV, or 148% of their measured size. Differences between metals' self-diffusion were off by 0.50 eV, or 54% of their measured size. Most guests' measurements are of the triple product, which includes segregation, and were compared with the route's top over the guest in the perfect crystal. The median of three of our higher-energy boundaries stood for a polycrystal. Each was taken in its easiest direction, though a real polycrystal needs the harder ones too.", "clean_boundary": {"method": "r²SCAN", "crystal": "bcc", "sigma": 9, "disorientation_deg": 38.94, "energy_J_m2": 2.092, "excess_volume_A": 0.28, "work_of_separation_J_m2": 4.62, "roomiest_hole_radius_A": 2.16, "roomiest_hole_radius_in_the_bulk_A": 1.76, "repeat_in_coincidence_cells": 1, "found_by": "A search of 4,079 trials on interatomic potentials, ranked by the learned PET-MAD, varied the grains' slide, the boundary's number of atoms and its repeat, at the crystal's composition. r²SCAN relaxed the lowest candidates, and this is the lowest of those that ended soundly, or the simplest that ties with it."}, "doubts": ["Some of these results are doubtful; see the notes after them."], "in_the_perfect_crystal": [{"defect": "Al on a site", "searched": {"PET-MAD": {"starts": 5, "forms": 1}, "r²SCAN": {"forms": 1}}, "forms": [{"form": "A", "Al": {"neighbours_A": {"Mo": [2.76, 2.76, 2.76, 2.76, 2.76, 2.76, 2.76, 2.76, 3.11, 3.11, 3.11, 3.11, 3.11, 3.11]}, "next_atom_beyond_those_A": 4.46, "Voronoi_volume_A3": 15.9, "from_the_nearest_Mo_site_A": 0.0, "Bader_charge_e": 1.03}, "over_the_lowest_form_eV": {"r²SCAN": 0.0}}], "lowest_form_over_the_lowest_state_of_Al_here_eV": {"r²SCAN": 0.0, "PBEsol": 0.0, "RPBE": 0.0}}, {"defect": "Al in place of Mo, with one Mo vacancy", "searched": {"PET-MAD": {"starts": 25, "forms": 7, "paths": 24}, "r²SCAN": {"forms": 8, "paths": 5, "further_tops_looked_at": 4}}, "forms": [{"form": "A", "Al": {"neighbours_A": {"Mo": [2.73, 2.73, 2.73, 2.78, 2.78, 2.78, 2.86, 3.03, 3.03, 3.03, 3.18, 3.18, 3.18]}, "next_atom_beyond_those_A": 4.33, "Voronoi_volume_A3": 17.6, "from_the_nearest_Mo_site_A": 0.13, "Bader_charge_e": 0.94}, "emptiest_Mo_site_before_it_was_emptied": {"neighbours_A": {"Mo": [2.73, 2.73, 2.73, 2.73, 2.73, 2.73, 2.73, 2.73, 3.15, 3.15, 3.15, 3.15, 3.15, 3.15]}, "next_atom_beyond_those_A": 4.46, "Voronoi_volume_A3": 15.6}, "nearest_atom_to_that_site_now_A": 2.6, "Al_to_that_A": 2.6, "over_the_lowest_form_eV": {"r²SCAN": 0.0}}, {"form": "B", "Al": {"neighbours_A": {"Mo": [2.76, 2.76, 2.76, 2.76, 2.76, 2.76, 2.76, 2.77, 3.11, 3.11, 3.11, 3.11, 3.11, 3.11]}, "next_atom_beyond_those_A": 4.46, "Voronoi_volume_A3": 15.9, "from_the_nearest_Mo_site_A": 0.01, "Bader_charge_e": 1.02}, "emptiest_Mo_site_before_it_was_emptied": {"neighbours_A": {"Mo": [2.73, 2.73, 2.73, 2.73, 2.73, 2.73, 2.73, 2.73, 3.15, 3.15, 3.15, 3.15, 3.15, 3.15]}, "next_atom_beyond_those_A": 4.46, "Voronoi_volume_A3": 15.6}, "nearest_atom_to_that_site_now_A": 2.7, "Al_to_that_A": 5.22, "over_the_lowest_form_eV": {"r²SCAN": 0.08}}, {"form": "C", "Al": {"neighbours_A": {"Mo": [2.75, 2.76, 2.76, 2.76, 2.76, 2.76, 2.76, 2.76, 3.1, 3.1, 3.1, 3.1, 3.11]}, "next_atom_beyond_those_A": 4.44, "Voronoi_volume_A3": 16.2, "from_the_nearest_Mo_site_A": 0.0, "Bader_charge_e": 0.92}, "emptiest_Mo_site_before_it_was_emptied": {"neighbours_A": {"Mo": [2.73, 2.73, 2.73, 2.73, 2.73, 2.73, 2.73, 2.73, 3.15, 3.15, 3.15, 3.15, 3.15, 3.15]}, "next_atom_beyond_those_A": 4.46, "Voronoi_volume_A3": 15.6}, "nearest_atom_to_that_site_now_A": 2.71, "Al_to_that_A": 3.15, "over_the_lowest_form_eV": {"r²SCAN": 0.32}}], "lowest_form_over_the_lowest_state_of_Al_here_eV": {"r²SCAN": 2.97, "PBEsol": 2.89, "RPBE": 2.67}, "main_hops": [{"hop": 1, "between_forms": ["A", "A"], "atoms_that_move_A": [["Al", 2.47]], "Al_at_the_top": {"neighbours_A": {"Mo": [2.66, 2.66, 2.66, 2.66, 2.66, 2.66]}, "next_atom_beyond_those_A": 3.39, "Voronoi_volume_A3": 19.4, "Bader_charge_e": 1.1}, "top_over_its_two_ends_eV": {"r²SCAN": [0.77, 0.77]}, "top_over_the_lowest_form_eV": {"r²SCAN": 0.77}}, {"hop": 2, "between_forms": ["A", "C"], "atoms_that_move_A": [["Mo", 2.68]], "Mo_at_the_top": {"neighbours_A": {"Mo": [2.64, 2.65, 2.66, 2.69, 2.69], "Al": [2.7]}, "next_atom_beyond_those_A": 3.28, "Voronoi_volume_A3": 19.2, "Bader_charge_e": -0.08}, "top_over_its_two_ends_eV": {"r²SCAN": [1.48, 1.16]}, "top_over_the_lowest_form_eV": {"r²SCAN": 1.48}}], "lowest_route_in_any_direction": {"hops_in_a_repeat": 5, "repeat_A": 2.74, "highest_hop": 2, "migration_barrier_eV": {"r²SCAN": 1.48, "PBEsol": 1.38, "RPBE": 1.31}}}, {"defect": "Al as an interstitial, or on a site beside an interstitial Mo atom", "not_calculated": "The learned potential put this defect's forms, and any routes that it found, over 1 eV above another's."}], "at_the_boundary": [{"defect": "Al on a site", "searched": {"PET-MAD": {"starts": 28, "forms": 14}, "r²SCAN": {"forms": 3}}, "forms": [{"form": "A", "Al": {"height_A": 0.09, "neighbours_A": {"Mo": [2.58, 2.6, 2.66, 2.66, 2.67, 2.67, 2.67, 2.88, 2.89, 2.97, 2.97]}, "next_atom_beyond_those_A": 4.23, "Voronoi_volume_A3": 14.8, "from_the_nearest_Mo_site_A": 0.03, "Bader_charge_e": 1.1}, "over_the_lowest_form_eV": {"r²SCAN": 0.0}}, {"form": "B", "Al": {"height_A": 0.11, "neighbours_A": {"Mo": [2.59, 2.6, 2.66, 2.66, 2.67, 2.67, 2.67, 2.87, 2.89, 2.96, 2.96]}, "next_atom_beyond_those_A": 4.23, "Voronoi_volume_A3": 14.8, "from_the_nearest_Mo_site_A": 0.05, "Bader_charge_e": 1.1}, "over_the_lowest_form_eV": {"r²SCAN": 0.01}}], "lowest_form_over_the_lowest_state_of_Al_here_eV": {"r²SCAN": 0.0, "PBEsol": 0.0, "RPBE": 0.0}}, {"defect": "Al in place of Mo, with one Mo vacancy", "searched": {"PET-MAD": {"starts": 284, "forms": 286, "paths": 369}, "r²SCAN": {"forms": 19, "paths": 12, "further_tops_looked_at": 8}}, "forms": [{"form": "A", "Al": {"height_A": 0.1, "neighbours_A": {"Mo": [2.55, 2.59, 2.64, 2.64, 2.66, 2.67, 2.68, 2.84, 2.87, 2.96, 2.96]}, "next_atom_beyond_those_A": 4.18, "Voronoi_volume_A3": 14.5, "from_the_nearest_Mo_site_A": 0.08, "Bader_charge_e": 1.15}, "emptiest_Mo_site_before_it_was_emptied": {"height_A": 0.08, "neighbours_A": {"Mo": [2.55, 2.6, 2.64, 2.67, 2.67, 2.67, 2.67, 2.96, 2.97, 3.07, 3.07]}, "next_atom_beyond_those_A": 4.21, "Voronoi_volume_A3": 15.1}, "nearest_atom_to_that_site_now_A": 2.17, "Al_to_that_A": 5.16, "over_the_lowest_form_eV": {"r²SCAN": 0.0}}, {"form": "B", "Al": {"height_A": 0.1, "neighbours_A": {"Mo": [2.59, 2.61, 2.64, 2.64, 2.66, 2.66, 2.69, 2.84, 2.88, 2.93, 2.93]}, "next_atom_beyond_those_A": 4.23, "Voronoi_volume_A3": 14.6, "from_the_nearest_Mo_site_A": 0.06, "Bader_charge_e": 1.11}, "emptiest_Mo_site_before_it_was_emptied": {"height_A": 1.26, "neighbours_A": {"Mo": [2.64, 2.64, 2.67, 2.67, 2.67, 2.67, 2.73, 3.07, 3.14, 3.19, 3.19, 3.38, 3.38]}, "next_atom_beyond_those_A": 4.15, "Voronoi_volume_A3": 16.3}, "nearest_atom_to_that_site_now_A": 1.51, "Al_to_that_A": 6.25, "host_atoms_well_off_their_sites": 1, "over_the_lowest_form_eV": {"r²SCAN": 0.01}}, {"form": "C", "Al": {"height_A": 1.34, "neighbours_A": {"Mo": [2.8, 2.8, 2.84, 2.87, 2.87, 2.9, 2.92, 2.97, 2.97]}, "next_atom_beyond_those_A": 3.42, "Voronoi_volume_A3": 19.7, "from_the_nearest_Mo_site_A": 1.38, "Bader_charge_e": 0.71}, "emptiest_Mo_site_before_it_was_emptied": {"height_A": 1.47, "neighbours_A": {"Mo": [2.63, 2.64, 2.67, 2.67, 2.68, 2.68, 2.73, 2.85, 3.07, 3.17, 3.17, 3.29, 3.29]}, "next_atom_beyond_those_A": 4.32, "Voronoi_volume_A3": 15.7}, "nearest_atom_to_that_site_now_A": 1.41, "Al_to_that_A": 1.41, "over_the_lowest_form_eV": {"r²SCAN": 0.36}}, {"form": "D", "Al": {"height_A": 1.44, "neighbours_A": {"Mo": [2.62, 2.63, 2.64, 2.7, 2.72, 2.77, 2.86, 2.93, 3.0, 3.14, 3.29, 3.37]}, "next_atom_beyond_those_A": 4.2, "Voronoi_volume_A3": 16.7, "from_the_nearest_Mo_site_A": 0.1, "Bader_charge_e": 0.96}, "emptiest_Mo_site_before_it_was_emptied": {"height_A": 0.08, "neighbours_A": {"Mo": [2.55, 2.6, 2.64, 2.67, 2.67, 2.67, 2.67, 2.96, 2.97, 3.07, 3.07]}, "next_atom_beyond_those_A": 4.21, "Voronoi_volume_A3": 15.1}, "nearest_atom_to_that_site_now_A": 2.25, "Al_to_that_A": 2.58, "over_the_lowest_form_eV": {"r²SCAN": 0.42}}, {"form": "E", "Al": {"height_A": 0.2, "neighbours_A": {"Mo": [2.58, 2.59, 2.6, 2.65, 2.66, 2.75, 2.75, 2.91, 2.94, 3.07]}, "next_atom_beyond_those_A": 3.92, "Voronoi_volume_A3": 16.3, "from_the_nearest_Mo_site_A": 0.17, "Bader_charge_e": 0.99}, "emptiest_Mo_site_before_it_was_emptied": {"height_A": 1.47, "neighbours_A": {"Mo": [2.63, 2.64, 2.67, 2.67, 2.68, 2.68, 2.73, 2.85, 3.07, 3.17, 3.17, 3.29, 3.29]}, "next_atom_beyond_those_A": 4.32, "Voronoi_volume_A3": 15.7}, "nearest_atom_to_that_site_now_A": 2.4, "Al_to_that_A": 2.53, "over_the_lowest_form_eV": {"r²SCAN": 0.45}}, {"form": "F", "Al": {"height_A": 1.54, "neighbours_A": {"Mo": [2.55, 2.6, 2.61, 2.67, 2.69, 2.71, 2.71, 2.91, 2.95, 2.97]}, "next_atom_beyond_those_A": 3.66, "Voronoi_volume_A3": 15.7, "from_the_nearest_Mo_site_A": 0.18}, "emptiest_Mo_site_before_it_was_emptied": {"height_A": 1.47, "neighbours_A": {"Mo": [2.63, 2.64, 2.67, 2.67, 2.68, 2.68, 2.73, 2.85, 3.07, 3.17, 3.17, 3.29, 3.29]}, "next_atom_beyond_those_A": 4.32, "Voronoi_volume_A3": 15.7}, "nearest_atom_to_that_site_now_A": 1.68, "Al_to_that_A": 5.11, "host_atoms_well_off_their_sites": 1, "over_the_lowest_form_eV": {"r²SCAN": 0.49}}, {"form": "G", "Al": {"height_A": 1.51, "neighbours_A": {"Mo": [2.6, 2.66, 2.66, 2.68, 2.68, 2.68, 2.76, 2.87, 2.95, 3.05, 3.05]}, "next_atom_beyond_those_A": 3.44, "Voronoi_volume_A3": 15.5, "from_the_nearest_Mo_site_A": 0.12, "Bader_charge_e": 1.11}, "emptiest_Mo_site_before_it_was_emptied": {"height_A": 0.08, "neighbours_A": {"Mo": [2.55, 2.6, 2.64, 2.67, 2.67, 2.67, 2.67, 2.96, 2.97, 3.07, 3.07]}, "next_atom_beyond_those_A": 4.21, "Voronoi_volume_A3": 15.1}, "nearest_atom_to_that_site_now_A": 2.15, "Al_to_that_A": 4.56, "over_the_lowest_form_eV": {"r²SCAN": 0.5}}, {"form": "H", "Al": {"height_A": 2.06, "neighbours_A": {"Mo": [2.64, 2.71, 2.71, 2.8, 2.8, 2.82, 3.03, 3.03, 3.06, 3.07, 3.11, 3.11, 3.14]}, "next_atom_beyond_those_A": 3.96, "Voronoi_volume_A3": 17.0, "from_the_nearest_Mo_site_A": 0.03, "Bader_charge_e": 0.94}, "emptiest_Mo_site_before_it_was_emptied": {"height_A": 1.47, "neighbours_A": {"Mo": [2.63, 2.64, 2.67, 2.67, 2.68, 2.68, 2.73, 2.85, 3.07, 3.17, 3.17, 3.29, 3.29]}, "next_atom_beyond_those_A": 4.32, "Voronoi_volume_A3": 15.7}, "nearest_atom_to_that_site_now_A": 1.69, "Al_to_that_A": 5.17, "host_atoms_well_off_their_sites": 1, "over_the_lowest_form_eV": {"r²SCAN": 0.53}}, {"form": "I", "Al": {"height_A": 2.09, "neighbours_A": {"Mo": [2.61, 2.68, 2.73, 2.76, 2.77, 2.85, 2.96, 3.01, 3.02, 3.02, 3.13, 3.14, 3.2]}, "next_atom_beyond_those_A": 4.0, "Voronoi_volume_A3": 16.6, "from_the_nearest_Mo_site_A": 0.05, "Bader_charge_e": 1.0}, "emptiest_Mo_site_before_it_was_emptied": {"height_A": 0.08, "neighbours_A": {"Mo": [2.55, 2.6, 2.64, 2.67, 2.67, 2.67, 2.67, 2.96, 2.97, 3.07, 3.07]}, "next_atom_beyond_those_A": 4.21, "Voronoi_volume_A3": 15.1}, "nearest_atom_to_that_site_now_A": 2.16, "Al_to_that_A": 4.25, "over_the_lowest_form_eV": {"r²SCAN": 0.6}}], "lowest_form_over_the_lowest_state_of_Al_here_eV": {"r²SCAN": 1.6, "PBEsol": 1.55, "RPBE": 1.48}, "main_hops": [{"hop": 1, "between_forms": ["E", "D"], "atoms_that_move_A": [["Al", 2.44]], "Al_at_the_top": {"height_A": 0.8, "neighbours_A": {"Mo": [2.46, 2.51, 2.58, 2.73, 2.77, 3.03, 3.08]}, "next_atom_beyond_those_A": 3.16, "Voronoi_volume_A3": 17.7, "Bader_charge_e": 1.1}, "top_over_its_two_ends_eV": {"r²SCAN": [0.6, 0.62]}, "top_over_the_lowest_form_eV": {"r²SCAN": 1.04}}, {"hop": 2, "between_forms": ["F", "G"], "atoms_that_move_A": [["Mo", 2.3], ["Mo", 1.18]], "Mo_at_the_top": {"height_A": 0.87, "neighbours_A": {"Mo": [2.43, 2.43, 2.59, 2.78, 2.82, 3.03]}, "next_atom_beyond_those_A": 3.04, "Voronoi_volume_A3": 17.6, "Bader_charge_e": -0.11}, "top_over_its_two_ends_eV": {"r²SCAN": [0.8, 0.78]}, "top_over_the_lowest_form_eV": {"r²SCAN": 1.28}}, {"hop": 3, "between_forms": ["C", "I"], "atoms_that_move_A": [["Mo", 2.29], ["Al", 1.33]], "Al_at_the_top": {"height_A": 1.93, "neighbours_A": {"Mo": [2.63, 2.7, 2.85, 2.9, 2.96, 2.96, 2.97, 3.01, 3.04, 3.15, 3.23, 3.27, 3.34]}, "next_atom_beyond_those_A": 3.84, "Voronoi_volume_A3": 18.4, "Bader_charge_e": 0.85}, "top_over_its_two_ends_eV": {"r²SCAN": [1.14, 0.9]}, "top_over_the_lowest_form_eV": {"r²SCAN": 1.5}}, {"hop": 4, "between_forms": ["one that isn't listed", "one that isn't listed"], "atoms_that_move_A": [["Mo", 2.37], ["Mo", 1.21]], "Mo_at_the_top": {"height_A": 0.88, "neighbours_A": {"Mo": [2.41, 2.46, 2.59, 2.7, 2.85, 2.98]}, "next_atom_beyond_those_A": 3.09, "Voronoi_volume_A3": 17.6, "Bader_charge_e": -0.11}, "top_over_the_lowest_form_eV": {"r²SCAN": 1.51}}, {"hop": 5, "between_forms": ["one that isn't listed", "one that isn't listed"], "atoms_that_move_A": [["Mo", 2.32], ["Mo", 1.29]], "Mo_at_the_top": {"height_A": 0.84, "neighbours_A": {"Mo": [2.4, 2.45, 2.68, 2.83, 2.93], "Al": [2.67]}, "next_atom_beyond_those_A": 3.15, "Voronoi_volume_A3": 17.7, "Bader_charge_e": -0.4}, "top_over_the_lowest_form_eV": {"r²SCAN": 1.53}}, {"hop": 6, "between_forms": ["I", "H"], "atoms_that_move_A": [["Mo", 2.31], ["Mo", 1.18]], "Mo_at_the_top": {"height_A": 0.84, "neighbours_A": {"Mo": [2.39, 2.48, 2.61, 2.69, 2.85, 3.0]}, "next_atom_beyond_those_A": 3.14, "Voronoi_volume_A3": 17.7, "Bader_charge_e": -0.11}, "top_over_its_two_ends_eV": {"r²SCAN": [0.98, 1.05]}, "top_over_the_lowest_form_eV": {"r²SCAN": 1.58}}], "lowest_route_along_[1-10]": {"hops_in_a_repeat": 14, "repeat_A": {"[1-10]": 4.46, "[22-1]": 0.0}, "highest_hop": 2, "migration_barrier_eV": {"r²SCAN": 1.28, "PBEsol": 1.2, "RPBE": 1.18}}, "lowest_route_along_[22-1]": {"hops_in_a_repeat": 21, "repeat_A": {"[1-10]": 2.23, "[22-1]": 4.73}, "highest_hop": 6, "migration_barrier_eV": {"r²SCAN": 1.58, "PBEsol": 1.45, "RPBE": 1.42}}}, {"defect": "Al as an interstitial, or on a site beside an interstitial Mo atom", "searched": {"PET-MAD": {"starts": 188, "forms": 105, "paths": 1145}, "r²SCAN": {"forms": 12, "paths": 8, "further_tops_looked_at": 81}}, "forms": [{"form": "A", "Al": {"height_A": 1.23, "neighbours_A": {"Mo": [2.46, 2.52, 2.61, 2.65, 2.65, 2.65, 2.65, 2.88, 3.03, 3.03]}, "next_atom_beyond_those_A": 3.3, "Voronoi_volume_A3": 14.8, "from_the_nearest_Mo_site_A": 1.09, "Bader_charge_e": 1.41}, "Mo_atom_farthest_off_a_site": {"height_A": 0.41, "neighbours_A": {"Mo": [2.35, 2.47, 2.65, 2.65, 2.78, 2.86, 3.0, 3.01], "Al": [2.52]}, "next_atom_beyond_those_A": 3.15, "Voronoi_volume_A3": 15.0, "from_the_nearest_Mo_site_A": 1.54}, "Al_to_that_A": 2.52, "host_atoms_well_off_their_sites": 1, "over_the_lowest_form_eV": {"r²SCAN": 0.0}}, {"form": "B", "Al": {"height_A": 0.09, "neighbours_A": {"Mo": [2.49, 2.51, 2.51, 2.51, 2.52, 2.54, 2.7, 2.96]}, "next_atom_beyond_those_A": 3.35, "Voronoi_volume_A3": 14.8, "from_the_nearest_Mo_site_A": 1.58}, "host_atoms_well_off_their_sites": 1, "over_the_lowest_form_eV": {"r²SCAN": 0.02}}, {"form": "C", "Al": {"height_A": 0.1, "neighbours_A": {"Mo": [2.5, 2.51, 2.51, 2.52, 2.52, 2.54, 2.7, 2.98]}, "next_atom_beyond_those_A": 3.35, "Voronoi_volume_A3": 14.9, "from_the_nearest_Mo_site_A": 1.57}, "host_atoms_well_off_their_sites": 1, "over_the_lowest_form_eV": {"r²SCAN": 0.04}}, {"form": "D", "Al": {"height_A": 0.66, "neighbours_A": {"Mo": [2.41, 2.48, 2.58, 2.7, 2.7, 2.83, 2.87, 2.87, 2.93, 3.09, 3.09]}, "next_atom_beyond_those_A": 3.71, "Voronoi_volume_A3": 15.3, "from_the_nearest_Mo_site_A": 1.5, "Bader_charge_e": 1.22}, "host_atoms_well_off_their_sites": 2, "over_the_lowest_form_eV": {"r²SCAN": 0.33}}, {"form": "E", "Al": {"height_A": 1.31, "neighbours_A": {"Mo": [2.35, 2.41, 2.56, 2.57, 2.65, 2.67, 2.7, 3.0, 3.01]}, "next_atom_beyond_those_A": 3.34, "Voronoi_volume_A3": 14.8, "from_the_nearest_Mo_site_A": 1.01, "Bader_charge_e": 1.3}, "Mo_atom_farthest_off_a_site": {"height_A": 1.01, "neighbours_A": {"Al": [2.35], "Mo": [2.54, 2.55, 2.56, 2.62, 2.69, 2.95]}, "next_atom_beyond_those_A": 3.1, "Voronoi_volume_A3": 15.3, "from_the_nearest_Mo_site_A": 1.34}, "Al_to_that_A": 2.35, "host_atoms_well_off_their_sites": 1, "over_the_lowest_form_eV": {"r²SCAN": 0.58}}, {"form": "F", "Al": {"height_A": 1.65, "neighbours_A": {"Mo": [2.5, 2.52, 2.7, 2.7, 2.73, 2.74, 2.74, 2.88, 2.9, 2.94, 2.94, 2.97]}, "next_atom_beyond_those_A": 3.78, "Voronoi_volume_A3": 14.7, "from_the_nearest_Mo_site_A": 0.35, "Bader_charge_e": 1.3}, "Mo_atom_farthest_off_a_site": {"height_A": 0.24, "neighbours_A": {"Mo": [2.42, 2.57, 2.69, 2.69, 2.69, 2.81, 2.95, 2.95], "Al": [2.5]}, "next_atom_beyond_those_A": 3.27, "Voronoi_volume_A3": 15.3, "from_the_nearest_Mo_site_A": 1.59}, "Al_to_that_A": 2.5, "host_atoms_well_off_their_sites": 2, "over_the_lowest_form_eV": {"r²SCAN": 0.59}}], "lowest_form_over_the_lowest_state_of_Al_here_eV": {"r²SCAN": 1.57, "PBEsol": 1.49, "RPBE": 1.37}, "main_hops": [{"hop": 1, "between_forms": ["B", "E"], "atoms_that_move_A": [["Al", 1.96], ["Mo", 1.47]], "Al_at_the_top": {"height_A": 0.97, "neighbours_A": {"Mo": [2.33, 2.38, 2.59, 2.65, 2.7, 2.79, 2.83]}, "next_atom_beyond_those_A": 2.97, "Voronoi_volume_A3": 15.3, "Bader_charge_e": 1.34}, "top_over_its_two_ends_eV": {"r²SCAN": [0.67, 0.11]}, "top_over_the_lowest_form_eV": {"r²SCAN": 0.7}}, {"hop": 2, "between_forms": ["D", "F"], "atoms_that_move_A": [["Mo", 1.86], ["Al", 1.85], ["Mo", 1.84], ["Mo", 1.79]], "Al_at_the_top": {"height_A": 1.55, "neighbours_A": {"Mo": [2.68, 2.72, 2.72, 2.72, 2.73, 2.73, 2.74, 2.76, 2.99, 3.1, 3.1, 3.18, 3.33, 3.33]}, "next_atom_beyond_those_A": 4.33, "Voronoi_volume_A3": 15.7, "Bader_charge_e": 0.97}, "top_over_its_two_ends_eV": {"r²SCAN": [1.12, 0.86]}, "top_over_the_lowest_form_eV": {"r²SCAN": 1.45}}], "lowest_route_along_[1-10]": {"hops_in_a_repeat": 3, "repeat_A": {"[1-10]": 4.46, "[22-1]": 0.0}, "highest_hop": 1, "migration_barrier_eV": {"r²SCAN": 0.7, "PBEsol": 0.71, "RPBE": 0.7}}, "lowest_route_along_[22-1]": {"hops_in_a_repeat": 5, "repeat_A": {"[1-10]": 2.23, "[22-1]": 4.73}, "highest_hop": 2, "migration_barrier_eV": {"r²SCAN": 1.45, "PBEsol": 1.44, "RPBE": 1.42}}}], "result": {"in the perfect crystal": {"carried_in_r²SCAN_by": "Al in place of Mo, with one Mo vacancy", "activation_energy_eV": {"r²SCAN": 4.45, "PBEsol": 4.27, "RPBE": 3.99}}, "along [1-10]": {"carried_in_r²SCAN_by": "Al as an interstitial, or on a site beside an interstitial Mo atom", "activation_energy_eV": {"r²SCAN": 2.27, "PBEsol": 2.19, "RPBE": 2.07}}, "along [22-1]": {"carried_in_r²SCAN_by": "Al as an interstitial, or on a site beside an interstitial Mo atom", "activation_energy_eV": {"r²SCAN": 3.02, "PBEsol": 2.92, "RPBE": 2.79}}, "segregation_energy_eV_negative_if_bound": {"r²SCAN": -0.45, "PBEsol": -0.38, "RPBE": -0.36}, "easiest_top_over_the_lowest_state_in_the_perfect_crystal_eV": {"r²SCAN": 1.81, "PBEsol": 1.81, "RPBE": 1.7}, "easiest_direction_less_the_perfect_crystal_eV": {"r²SCAN": -2.18, "PBEsol": -2.08, "RPBE": -1.92}, "agreement": "The methods agree on the sign. In r²SCAN, PBEsol and RPBE the activation energy is lower along the boundary. They span 0.26 eV, or 12% of the largest.", "with_the_segregation_energy_counted": {"about": "That difference plus the segregation energy is the change in the activation energy of the flux of Al, while it's dilute and in equilibrium with the perfect crystal. A strongly bound one soon fills its sites, and then gains less.", "easiest_direction_less_the_perfect_crystal_eV": {"r²SCAN": -2.64, "PBEsol": -2.46, "RPBE": -2.28}, "agreement": "The methods agree on the sign. In r²SCAN, PBEsol and RPBE that flux has a lower activation energy along the boundary. They span 0.36 eV, or 14% of the largest."}, "log10_rates": {"about": "The common logarithm of (kT/h) exp(−E/kT), per second, with that activation energy as E. The prefactor is assumed, and entropies and correlation are left out, so it may be off by a few powers of ten.", "at_100_C": {"easiest direction": {"r²SCAN": -17.8, "PBEsol": -16.7, "RPBE": -15.1, "spread": 2.7}, "perfect crystal": {"r²SCAN": -47.2, "PBEsol": -44.8, "RPBE": -41.0, "spread": 6.2}}, "at_400_C": {"easiest direction": {"r²SCAN": -3.8, "PBEsol": -3.2, "RPBE": -2.4, "spread": 1.4}, "perfect crystal": {"r²SCAN": -20.2, "PBEsol": -18.8, "RPBE": -16.7, "spread": 3.5}}}}, "structures": {"of": "Al as an interstitial, or on a site beside an interstitial Mo atom, at the boundary, relaxed in r²SCAN", "cell_A": [[8.9117, 0.0, 0.0], [0.0, 9.4523, 0.0], [0.0, 0.0, 27.2938]], "boundary_at_z_A": 13.65, "symbols": "Mo Mo Mo Mo Mo Mo Mo Mo Mo Mo Mo Mo Mo Mo Mo Mo Mo Mo Mo Mo Mo Mo Mo Mo Mo Mo Mo Mo Mo Mo Mo Mo Mo Mo Mo Mo Mo Mo Mo Mo Mo Mo Mo Mo Mo Mo Mo Mo Mo Mo Mo Mo Mo Mo Mo Mo Mo Mo Mo Mo Mo Mo Mo Mo Mo Mo Mo Mo Mo Mo Mo Mo Mo Mo Mo Mo Mo Mo Mo Mo Mo Mo Mo Mo Mo Mo Mo Mo Mo Mo Mo Mo Mo Mo Mo Mo Mo Mo Mo Mo Mo Mo Mo Mo Mo Mo Mo Mo Mo Mo Mo Mo Mo Mo Mo Mo Mo Mo Mo Mo Mo Mo Mo Mo Mo Mo Mo Mo Mo Mo Mo Mo Mo Mo Mo Mo Mo Mo Mo Mo Mo Mo Mo Mo Al", "lowest_form_A": [[1.11, 3.7, 0.08], [1.11, 1.07, 0.3], [-1.11, 3.19, 1.47], [3.34, 0.53, 25.36], [-1.11, 3.08, 26.03], [5.57, 3.7, 0.08], [5.57, 1.07, 0.3], [3.34, 3.19, 1.47], [7.8, 0.53, 25.36], [3.34, 3.08, 26.03], [3.34, 8.43, 0.08], [3.34, 5.8, 0.3], [1.11, 7.92, 1.47], [5.57, 5.26, 25.36], [1.11, 7.8, 26.03], [7.8, 8.43, 0.08], [7.8, 5.8, 0.3], [5.57, 7.92, 1.47], [10.03, 5.26, 25.36], [5.57, 7.8, 26.03], [3.34, 0.63, 2.08], [1.12, 2.67, 2.85], [1.12, 0.07, 3.54], [3.34, 2.14, 4.33], [1.12, 4.26, 5.03], [1.12, 1.65, 5.79], [-1.11, 3.75, 6.51], [3.34, 1.12, 7.3], [1.11, 3.22, 8.01], [1.14, 0.62, 8.74], [-1.12, 2.7, 9.48], [3.34, 0.09, 10.25], [1.03, 2.19, 11.05], [-1.11, 4.46, 11.43], [3.34, 1.66, 12.4], [1.14, 1.01, 13.74], [1.29, 3.64, 14.09], [3.34, 1.49, 15.16], [-1.12, 4.09, 15.86], [1.12, 2.02, 16.56], [1.12, 4.62, 17.26], [-1.12, 2.54, 18.04], [1.12, 0.43, 18.74], [1.11, 3.06, 19.5], [3.34, 0.96, 20.22], [-1.11, 3.6, 21.0], [1.12, 1.49, 21.7], [1.11, 4.12, 22.45], [3.34, 2.01, 23.17], [-1.11, 4.67, 23.95], [1.12, 2.55, 24.66], [7.8, 0.63, 2.08], [5.57, 2.67, 2.85], [5.57, 0.07, 3.54], [7.8, 2.14, 4.32], [5.57, 4.27, 5.03], [5.57, 1.65, 5.79], [3.34, 3.75, 6.52], [7.8, 1.13, 7.25], [5.57, 3.22, 8.01], [5.55, 0.62, 8.74], [3.34, 2.72, 9.5], [7.8, 0.02, 10.02], [5.65, 2.19, 11.05], [3.34, 4.22, 11.7], [7.79, 2.94, 13.23], [5.55, 1.01, 13.74], [5.39, 3.64, 14.08], [7.8, 1.41, 15.17], [3.34, 4.08, 15.82], [5.56, 2.02, 16.56], [5.56, 4.62, 17.26], [3.34, 2.55, 18.04], [5.57, 0.43, 18.74], [5.57, 3.06, 19.5], [7.8, 0.96, 20.22], [3.34, 3.6, 21.0], [5.57, 1.49, 21.7], [5.57, 4.12, 22.45], [7.8, 2.01, 23.17], [3.34, 4.67, 23.95], [5.57, 2.55, 24.66], [5.57, 5.36, 2.08], [3.34, 7.39, 2.85], [3.34, 4.8, 3.55], [5.57, 6.87, 4.33], [3.34, 9.0, 5.03], [3.34, 6.37, 5.79], [1.12, 8.48, 6.5], [5.57, 5.84, 7.28], [3.34, 7.95, 7.99], [3.34, 5.32, 8.75], [1.13, 7.44, 9.45], [5.54, 4.82, 10.23], [3.34, 6.92, 10.98], [1.18, 8.93, 11.66], [5.56, 6.41, 12.38], [3.34, 5.79, 13.73], [3.34, 8.38, 14.0], [5.56, 6.21, 15.14], [1.13, 8.79, 15.77], [3.34, 6.75, 16.55], [3.34, 9.35, 17.25], [1.12, 7.27, 18.04], [3.34, 5.16, 18.75], [3.34, 7.79, 19.5], [5.57, 5.68, 20.21], [1.11, 8.33, 21.0], [3.34, 6.22, 21.71], [3.34, 8.85, 22.45], [5.57, 6.73, 23.16], [1.11, 9.4, 23.95], [3.34, 7.27, 24.66], [10.03, 5.36, 2.08], [7.8, 7.39, 2.84], [7.8, 4.8, 3.55], [10.03, 6.87, 4.33], [7.8, 9.0, 5.02], [7.8, 6.37, 5.77], [5.56, 8.48, 6.5], [10.03, 5.84, 7.28], [7.8, 7.95, 7.95], [7.8, 5.36, 8.69], [5.55, 7.44, 9.45], [10.06, 4.82, 10.23], [7.8, 7.04, 10.99], [5.5, 8.93, 11.66], [10.04, 6.41, 12.38], [7.8, 5.67, 13.75], [7.79, 8.18, 14.28], [10.03, 6.21, 15.14], [5.55, 8.79, 15.77], [7.8, 6.74, 16.56], [7.8, 9.34, 17.29], [5.57, 7.27, 18.04], [7.8, 5.16, 18.76], [7.8, 7.79, 19.5], [10.03, 5.68, 20.21], [5.57, 8.33, 21.0], [7.8, 6.22, 21.71], [7.8, 8.85, 22.45], [10.03, 6.73, 23.16], [5.57, 9.39, 23.95], [7.8, 7.27, 24.66], [-1.12, 0.55, 12.42]], "top_of_the_easiest_route_A": [[1.11, 3.7, 0.08], [1.11, 1.07, 0.3], [-1.11, 3.19, 1.47], [3.34, 0.53, 25.36], [-1.11, 3.08, 26.03], [5.57, 3.7, 0.08], [5.57, 1.07, 0.3], [3.34, 3.19, 1.47], [7.8, 0.53, 25.36], [3.34, 3.08, 26.03], [3.34, 8.43, 0.08], [3.34, 5.8, 0.3], [1.11, 7.92, 1.47], [5.57, 5.26, 25.36], [1.11, 7.8, 26.03], [7.8, 8.43, 0.08], [7.8, 5.8, 0.3], [5.57, 7.92, 1.47], [10.03, 5.26, 25.36], [5.57, 7.8, 26.03], [3.36, 0.63, 2.08], [1.14, 2.66, 2.85], [1.15, 0.06, 3.54], [3.4, 2.13, 4.33], [1.18, 4.26, 5.02], [1.19, 1.62, 5.78], [-1.03, 3.74, 6.5], [3.43, 1.09, 7.27], [1.22, 3.21, 7.98], [1.22, 0.57, 8.74], [-0.98, 2.7, 9.46], [3.46, 0.02, 10.21], [1.26, 2.12, 10.91], [-0.97, 4.2, 11.65], [3.46, 1.53, 12.32], [1.08, 1.04, 13.74], [3.24, 1.56, 15.1], [-1.46, 4.15, 16.0], [0.98, 1.99, 16.64], [0.99, 4.64, 17.29], [-1.25, 2.56, 18.1], [1.01, 0.44, 18.74], [1.02, 3.08, 19.52], [3.26, 0.97, 20.21], [-1.18, 3.62, 21.01], [1.06, 1.5, 21.7], [1.06, 4.13, 22.46], [3.3, 2.01, 23.17], [-1.14, 4.68, 23.96], [1.1, 2.55, 24.66], [7.82, 0.63, 2.08], [5.6, 2.66, 2.84], [5.61, 0.06, 3.54], [7.85, 2.13, 4.33], [5.63, 4.26, 5.02], [5.65, 1.62, 5.78], [3.43, 3.74, 6.49], [7.89, 1.09, 7.29], [5.68, 3.2, 7.97], [5.68, 0.58, 8.74], [3.48, 2.67, 9.41], [7.9, 0.04, 10.26], [5.72, 2.15, 10.96], [3.72, 4.25, 11.5], [7.88, 1.66, 12.39], [5.58, 1.01, 13.72], [5.41, 3.62, 13.97], [7.66, 1.47, 15.19], [3.21, 4.12, 15.79], [5.41, 2.03, 16.55], [5.39, 4.66, 17.29], [3.23, 2.57, 18.04], [5.46, 0.44, 18.74], [5.46, 3.08, 19.51], [7.71, 0.96, 20.21], [3.27, 3.62, 21.0], [5.51, 1.5, 21.7], [5.52, 4.13, 22.46], [7.76, 2.01, 23.17], [3.32, 4.68, 23.95], [5.55, 2.55, 24.66], [5.59, 5.35, 2.07], [3.37, 7.39, 2.85], [3.38, 4.79, 3.54], [5.62, 6.86, 4.32], [3.41, 8.98, 5.03], [3.42, 6.35, 5.78], [1.2, 8.46, 6.5], [5.67, 5.83, 7.27], [3.44, 7.93, 7.99], [3.46, 5.32, 8.71], [1.22, 7.42, 9.47], [5.77, 4.8, 10.18], [3.47, 6.93, 10.96], [1.2, 8.95, 11.7], [5.72, 6.37, 12.36], [3.41, 5.84, 13.72], [3.26, 8.43, 14.05], [5.51, 6.29, 15.11], [1.02, 8.8, 15.74], [3.23, 6.77, 16.53], [3.23, 9.36, 17.24], [1.01, 7.29, 18.02], [3.23, 5.18, 18.76], [3.25, 7.81, 19.49], [5.48, 5.7, 20.22], [1.04, 8.34, 21.0], [3.28, 6.23, 21.71], [3.29, 8.86, 22.45], [5.53, 6.74, 23.17], [1.09, 9.4, 23.95], [3.33, 7.28, 24.67], [10.05, 5.35, 2.07], [7.83, 7.39, 2.85], [7.84, 4.79, 3.54], [10.08, 6.86, 4.33], [7.86, 8.98, 5.03], [7.87, 6.35, 5.79], [5.65, 8.46, 6.5], [10.12, 5.83, 7.28], [7.9, 7.93, 8.0], [7.92, 5.31, 8.74], [5.69, 7.43, 9.46], [10.17, 4.79, 10.22], [7.93, 6.91, 10.97], [5.69, 8.92, 11.68], [10.12, 6.43, 12.38], [7.82, 5.7, 13.74], [7.77, 8.32, 13.93], [9.95, 6.2, 15.14], [5.46, 8.83, 15.77], [7.69, 6.78, 16.55], [7.68, 9.35, 17.25], [5.46, 7.3, 18.03], [7.69, 5.2, 18.79], [7.71, 7.81, 19.5], [9.94, 5.7, 20.22], [5.5, 8.34, 21.0], [7.74, 6.24, 21.72], [7.75, 8.86, 22.45], [9.99, 6.74, 23.16], [5.54, 9.4, 23.95], [7.78, 7.28, 24.67], [1.99, 3.75, 12.97], [0.37, 3.49, 14.62]]}, "notes_on_the_results": {"doubts": ["For Al as an interstitial, or on a site beside an interstitial Mo atom, at the boundary: its highest hop along [22-1] moves 4 atoms at once, by 7.3 Å in all, in a cell only 8.9 Å wide, so its barrier may depend on that width."]}, "run_times": ["search for forms and paths on the learned potential PET-MAD, 43 runs (127 to 145 atoms): 2 to 2,615 s each on 8 vCPUs (AMD EPYC, AMD EPYC 9755, Intel Xeon).", "search for forms and paths on the learned potential PET-MAD, 3 runs (143 to 145 atoms): 68 to 4,226 s each on 16 vCPUs (AMD EPYC 9755, Intel Xeon).", "r²SCAN relaxations of forms, paths and saddles in the DFT code, in which at least one calculation stopped for want of memory, 32 runs: 324 to 4,747 s each on 8 vCPUs (AMD EPYC, AMD EPYC 9755, Intel Xeon, Intel Xeon 6975P-C).", "r²SCAN relaxations of forms, paths and saddles in the DFT code, 32 runs (143 to 145 atoms): 262 to 4,609 s each on 16 vCPUs (AMD EPYC, AMD EPYC 9755, Intel Xeon, Intel Xeon 6975P-C, Intel Xeon Platinum 8488C).", "r²SCAN single point, with a search for lower electronic states, in the DFT code, 31 runs (127 to 145 atoms): 33 to 58 s each on one H100.", "PBEsol stresses of the perfect crystal, for its lattice, in the DFT code (1 atoms): 5 s on 16 vCPUs (AMD EPYC).", "PBEsol single point, with a search for lower electronic states, in the DFT code, 14 runs (127 to 145 atoms): 20 to 31 s each on one H100.", "RPBE stresses of the perfect crystal, for its lattice, in the DFT code (1 atoms): 4 s on 16 vCPUs (AMD EPYC).", "RPBE single point, with a search for lower electronic states, in the DFT code, 14 runs (127 to 145 atoms): 17 to 26 s each on one H100.", "r²SCAN relaxations of forms, paths and saddles in the DFT code, 54 runs (127 to 145 atoms): 147 to 3,654 s each on 8 vCPUs (AMD EPYC, AMD EPYC 9755, Intel Xeon, Intel Xeon 6975P-C).", "r²SCAN relaxations of forms, paths and saddles in the DFT code, 29 runs (145 atoms): 11 to 64 s each on one H100.", "force constants on the learned potential PET-MAD, from which DFT's optimiser starts, 5 runs (145 atoms): 39 to 66 s each on 8 vCPUs (AMD EPYC 9755).", "r²SCAN single point, with a search for lower electronic states, in the DFT code (144 atoms): 53 s on one H200.", "PBEsol single point, with a search for lower electronic states, in the DFT code (144 atoms): 33 s on one H200.", "RPBE single point, with a search for lower electronic states, in the DFT code (144 atoms): 27 s on one H200.", "r²SCAN single point, with a search for lower electronic states, in the DFT code (128 atoms): 265 s on 16 vCPUs (AMD EPYC).", "PBEsol single point, with a search for lower electronic states, in the DFT code (128 atoms): 143 s on 16 vCPUs (AMD EPYC).", "RPBE single point, with a search for lower electronic states, in the DFT code (128 atoms): 108 s on 16 vCPUs (AMD EPYC)."]}